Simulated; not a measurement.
{"formula": "Sr3Pd2O6", "space_group": "C2/c", "property": "electric field gradients and quadrupole couplings", "method": {"name": "r²SCAN", "program": "dft", "known_error": "In our tests on 74 crystals, 83 quadrupole couplings of various elements lay typically 10% from the measured ones, and within 25% four times in five, though small ones can be far off."}, "notes": ["The gradients are for atoms at rest. Vzz is the tensor's principal value of largest size. A coupling is the size of eQVzz/h, for the isotope's tabulated quadrupole moment Q (Stone, IAEA, INDC(NDS)-0833, 2021). A site's number counts its element's sites in the structure's order.", "The remaining notes are on the crystal's structure and ground state.", "In our tests on compounds of Rh, Ir, Pd, Pt or Au with oxygen or a halogen, the gap in r²SCAN was typically 30 to 50% narrower than HSE06's, which may itself be too wide."], "caution": "Some of these results are doubtful; see the notes after them.", "structure": {"cell": {"a": 9.382, "b": 9.823, "c": 6.738, "beta": 90.57}, "sites": [["Sr", "4e", 0, 0.0964, 0.25], ["Sr", "8f", 0.1849, 0.4254, 0.3735], ["Pd", "4c", 0.25, 0.25, 0], ["Pd", "4e", 0, 0.6836, 0.25], ["O", "8f", 0.0555, 0.331, 0.0436], ["O", "8f", 0.1532, 0.07, 0.933], ["O", "8f", 0.2168, 0.3158, 0.7187]], "relaxed_in": "r²SCAN", "starting_structure": "a guess, made by putting other elements into another crystal's structure, and relaxing or resizing it with learned potentials"}, "values": {"sites": {"Sr1": {"Vzz_1e21_V_per_m2": -5.08, "asymmetry": 0.76, "isotope": "87Sr", "quadrupole_coupling_size_MHz": 37.5, "highest_NQR_line_MHz": 5.94}, "Sr2": {"Vzz_1e21_V_per_m2": 5.75, "asymmetry": 0.69, "isotope": "87Sr", "quadrupole_coupling_size_MHz": 42.4, "highest_NQR_line_MHz": 6.78}, "Pd1": {"Vzz_1e21_V_per_m2": null}, "Pd2": {"Vzz_1e21_V_per_m2": null}, "O1": {"Vzz_1e21_V_per_m2": -10.4, "asymmetry": 0.48, "Vzz_axis": "at 88° to its shortest bond (to Pd)", "isotope": "17O", "quadrupole_coupling_size_MHz": 6.42, "highest_NQR_line_MHz": 1.85}, "O2": {"Vzz_1e21_V_per_m2": 12.8, "asymmetry": 0.13, "Vzz_axis": "towards a neighbouring Pd", "isotope": "17O", "quadrupole_coupling_size_MHz": 7.94, "highest_NQR_line_MHz": 2.37}, "O3": {"Vzz_1e21_V_per_m2": -11.4, "asymmetry": 0.42, "Vzz_axis": "at 89° to its shortest bond (to Pd)", "isotope": "17O", "quadrupole_coupling_size_MHz": 7.06, "highest_NQR_line_MHz": 2.05}}}, "ground_state": {"method": "r²SCAN", "program": "dft", "energy_above_hull_meV_per_atom": 0, "magnetic_order": "none"}, "notes_on_the_results": {"notes": ["In 10²¹ V/m², Vzz comes out as −6.46 (asymmetry 0.41) at Pd1 and −14.3 (asymmetry 0.47) at Pd2. That isn't given as a value, since it's what is left of large parts that cancel, on which our codes have disagreed.", "By Löwdin's projections, O1's p orbital along the axis of Vzz holds 1.81 electrons, and the two across it 1.55 each on average; O2's p orbital along the axis of Vzz holds 1.44 electrons, and the two across it 1.76 each on average; O3's p orbital along the axis of Vzz holds 1.81 electrons, and the two across it 1.55 each on average. These counts move charge from anions to cations, so they compare only between sites with like neighbours, and to about 0.03 electron. In our tests such counts followed large changes of a gradient, but not always those of about 10%."]}, "run_times": {"this_property": ["r²SCAN single point with electric field gradients (22 atoms, 128 k-points): 14 s on 16 vCPUs (AMD EPYC).", "r²SCAN single point (22 atoms, 128 k-points): 14 s on 16 vCPUs (AMD EPYC).", "Together these used 7.5 vCPU-minutes."]}}